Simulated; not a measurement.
{"formula": "K3Cu3As2", "space_group": "R-3m", "property": "effective masses", "method": {"name": "r²SCAN without spin–orbit coupling or phonons, as the bare bands' conductivity masses, averaged over each edge's carriers at 300 K", "program": "The DFT code and BoltzTraP2 26.3.1", "known_error": "In our tests against HSE06 with spin–orbit coupling, r²SCAN's mean masses were 8% off for the electrons of 12 semiconductors and 13% off for the holes of nine, which were mostly too light."}, "notes": ["A carrier's mass is the harmonic mean over directions.", "The distance to the next band is the least at one k-point, among the states within 0.1 eV of the edge.", "Spin–orbit coupling splits a degenerate valence top, and can make the holes' density-of-states mass lighter.", "Coordinates of k are in the reciprocal axes of the conventional cell.", "The remaining notes are on the crystal's structure and ground state.", "The gap in r²SCAN is typically 20 to 30% too narrow, by our tests."], "caution": "Some of these results are doubtful; see the notes after them.", "structure": {"cell": {"a": 5.749, "c": 20.505}, "sites": [["K", "3a", 0, 0, 0], ["K", "6c", 0, 0, 0.4105], ["Cu", "9d", 0.5, 0, 0.5], ["As", "6c", 0, 0, 0.2469]], "relaxed_in": "r²SCAN", "starting_structure": "a calculated one from the Materials Project"}, "values": {"electron_mass_mₑ": 0.43, "electron_masses_by_direction_mₑ": {"in the ab plane": 0.35, "along c": 0.82}, "electron_density_of_states_mass_mₑ": 1.3, "effective_density_of_conduction_states_at_300_K_per_cm3": 3.8e+19, "conduction_bottom_at": "zone-boundary point k = (0, 0.5, 1)", "distance_to_the_next_conduction_band_eV": 0.62, "hole_mass_mₑ": 1.3, "hole_masses_by_direction_mₑ": {"in the ab plane": 1.0, "along c": 3.3}, "hole_density_of_states_mass_mₑ": 2.4, "effective_density_of_valence_states_at_300_K_per_cm3": 9.3e+19, "valence_top_at": "zone-boundary point k = (0, 0, 1.5)", "distance_to_the_next_valence_band_eV": 0.0}, "ground_state": {"method": "r²SCAN", "program": "dft", "energy_above_hull_meV_per_atom": 0, "magnetic_order": "none"}, "notes_on_the_results": {"notes": ["The conduction band comes within 0.02 eV of its bottom at the zone-boundary point k = (0, 0, 1.5) too.", "Two bands meet at the valence top.", "HSE06 puts the valence top at zone-boundary point k = (0, 0.5, 1), so the holes' masses may differ from these."]}, "run_times": {"this_property": ["r²SCAN single point with band energies (8 atoms, 4×4×4 k-mesh, bands at 32 k-points): 9 s on 4 vCPUs (AMD EPYC).", "r²SCAN single point with band energies, 5 runs (8 atoms, 4×4×4 k-mesh): from 7 s (bands at 249 k-points) to 10 s (bands at 320 k-points) on 16 vCPUs (AMD EPYC), summing to 43 s.", "BoltzTraP2, band interpolation and Boltzmann transport (8 atoms, 3 bands, 701 irreducible k-points): 18 s on 4 vCPUs (Intel Xeon).", "Together these used 13 vCPU-minutes."]}}